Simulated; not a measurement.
{"material": "amorphous Si₁₁Se₈₉", "nominal_atomic_percent": {"Se": 89.0, "Si": 11.0}, "how_its_cells_were_made": "A learned potential (a NEP) cooled 6 melts of about 100 atoms (starting temperature 1200 K) at 0.7 K/ps, under 0.3 GPa, and another, PET-MAD, annealed them. VASP, in r²SCAN+rVV10 without spin, then relaxed each glass's atoms and volume at 0 K. The melts were cooled under a load, which was chosen to bring six trial glasses near their measured densities. So fast a quench leaves more disorder than a real glass has, and the composition may really crystallise or unmix.", "cell": "Number 6 of 6. One cell's values scatter about the glass's.", "atoms_in_the_cell": {"Se": 89, "Si": 11}, "structure": {"method": "A learned potential's quench, last relaxed in r²SCAN+rVV10 by our DFT code.", "cubic_cell_side_angstrom": 14.512, "positions_angstrom": {"Se": [[8.45, 10.63, 12.2], [13.17, 7.14, 14.49], [9.9, 11.96, 10.76], [7.6, 1.7, 3.85], [6.64, 7.82, 1.96], [13.35, 5.41, 7.15], [5.02, 4.97, 1.57], [8.42, 13.26, 2.95], [11.23, 10.52, 2.02], [11.6, 4.6, 12.17], [2.85, 6.46, 9.26], [2.26, 11.43, 3.4], [1.56, 0.44, 4.54], [4.66, 11.22, 12.57], [3.62, 4.38, 10.09], [12.75, 13.64, 12.06], [1.95, 2.84, 2.07], [11.71, 3.74, 7.69], [9.47, 5.59, 6.3], [13.65, 0.84, 6.86], [8.85, 1.32, 7.81], [6.23, 5.86, 12.58], [0.48, 12.1, 7.43], [1.65, 7.97, 5.01], [5.93, 6.58, 7.41], [6.83, 3.7, 4.91], [5.89, 9.22, 9.94], [12.92, 2.06, 8.77], [13.52, 10.39, 4.68], [7.49, 12.26, 8.11], [8.11, 3.51, 14.43], [11.33, 1.08, 11.86], [2.81, 5.96, 5.29], [4.7, 1.04, 6.6], [4.92, 13.74, 3.3], [7.97, 8.69, 10.97], [2.53, 14.3, 0.96], [0.45, 2.74, 11.67], [12.97, 12.13, 8.63], [8.36, 5.29, 4.2], [2.11, 5.57, 13.83], [7.82, 9.77, 2.44], [5.54, 1.41, 2.72], [4.57, 12.13, 8.08], [6.37, 2.32, 10.47], [0.84, 9.84, 8.28], [3.34, 12.0, 5.95], [11.72, 14.21, 6.25], [0.37, 10.23, 1.13], [9.49, 7.02, 14.08], [13.68, 13.46, 2.35], [3.3, 10.98, 14.49], [3.68, 13.48, 9.79], [9.83, 12.56, 14.01], [7.94, 14.0, 6.59], [6.53, 14.5, 14.48], [14.13, 13.54, 10.22], [11.84, 3.97, 1.74], [3.22, 2.9, 6.66], [6.61, 11.1, 0.87], [1.16, 8.58, 11.83], [10.6, 14.23, 2.73], [9.5, 4.8, 11.08], [2.53, 9.0, 7.0], [10.96, 0.89, 14.18], [9.55, 11.1, 8.66], [4.39, 2.62, 13.61], [6.28, 8.92, 7.68], [0.61, 14.26, 13.96], [10.79, 1.15, 4.55], [4.43, 8.49, 2.49], [11.91, 8.31, 11.39], [0.72, 4.68, 3.09], [7.97, 0.78, 11.2], [1.7, 0.78, 12.17], [12.76, 2.12, 0.56], [3.4, 8.66, 0.41], [11.89, 7.1, 3.76], [0.74, 6.87, 10.16], [7.23, 2.9, 8.28], [0.24, 4.12, 13.51], [12.2, 7.4, 7.62], [5.1, 6.53, 5.24], [6.42, 13.84, 12.22], [2.78, 11.89, 11.22], [9.9, 9.39, 5.5], [13.64, 10.78, 13.68], [13.22, 3.63, 3.59], [2.29, 2.9, 8.82]], "Si": [[11.6, 9.38, 3.95], [3.21, 4.0, 0.54], [13.64, 8.66, 12.84], [13.36, 11.2, 2.56], [3.6, 14.15, 5.16], [8.4, 5.31, 13.02], [10.85, 7.31, 5.77], [5.97, 4.19, 14.15], [1.43, 13.42, 2.81], [11.49, 6.73, 13.01], [8.03, 12.89, 0.7]]}}, "density": {"method": "The volume that VASP's r²SCAN+rVV10 gave after the learned potential's quench.", "known_error": "It was about 4% under the measured density in 32 chalcogenide glasses and films.", "g_per_cm3": 3.99}, "thermal_conductivity": {"method": "Calculated by the harmonic theory of Allen and Feldman, in r²SCAN+rVV10 without spin, by our plane-wave PAW DFT code. That relaxed the cell's atoms again at its volume, to 0.003 eV/Å, and found its force constants by perturbation theory, at 300 eV and Γ. They were interpolated to 4×4×4 wavevectors. The long-ranged forces of the Born charges are left out in this cell, where the filled and empty levels at that k-point, which may be a defect's, lie within 0.5 eV, and the levels there are smeared by 0.05 eV. A mode's diffusivity sums its couplings to the others by the heat flux, and we gave that sum's delta function a Gaussian's standard deviation of 0.37 meV, which is four spacings of the lower half of the modes. The modes have Bose–Einstein statistics, and the structure is frozen at every temperature. Anharmonicity, the long free paths of sound waves, any electrons' heat and a film's interfaces are left out.", "known_error": "It usually reads low, and it failed its check on changes. For about 35 chalcogenide glasses and films at room temperature, it gave a median of about 0.75 of the measured value, and 0.6 to 1.15 for eight in ten. Most bulk selenides read about 0.7, as did Ge₂Sb₂Te₅, the best-measured film, while one laboratory's films and two Te-rich glasses mostly read high. It followed the changes among bulk Ge–Ga–Se glasses, but among like tellurides it did worse than assuming none. Other temperatures are unchecked, and many such glasses soften or crystallise below 600 K.", "at_300_k_w_per_m_k": 0.139, "along_x_y_and_z_at_300_k_w_per_m_k": [0.137, 0.144, 0.135], "by_temperature_w_per_m_k": {"100 K": 0.129, "150 K": 0.135, "200 K": 0.137, "250 K": 0.138, "300 K": 0.139, "400 K": 0.139, "500 K": 0.14, "600 K": 0.14}}, "run_times": ["r²SCAN+rVV10 relaxation, perturbation theory and Allen–Feldman sums in our DFT code (100 atoms): 875 s on 16 vCPUs (AMD EPYC)."]}